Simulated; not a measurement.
{"series": ["Hf0.5Zr0.5O2 with 4 Al on cation sites, 2 X on cation sites and 2 anion vacancies, in a cell of 32 formula units, stress-free: the element X changes", "Hf0.5Zr0.5O2 with 2n Al on cation sites, n Ge on cation sites and n anion vacancies, in a cell of 32 formula units, stress-free: the number n changes", "Fluorite oxides with 4 Al on cation sites, 2 Ge on cation sites and 2 anion vacancies, in a cell of 32 formula units, stress-free: the host changes", "Hf0.5Zr0.5O2 with 4 X on cation sites, 2 Ge on cation sites and 2 anion vacancies, in a cell of 32 formula units, stress-free: the element X changes"], "method": "Plane-wave PAW DFT in our DFT code, with static nuclei, in a neutral periodic cell of 32 formula units, Hf13Zr13Al4Ge2O62. Structures were searched with the learned potential PET-MAD, which also proposed the steps, and relaxed on r²SCAN+rVV10's forces at the k-point (¼, ¼, ¼). Values in r²SCAN, PBEsol and LDA are each relaxed again in that functional, on its own lattice, and HSE06's are single points on the r²SCAN+rVV10 structures. Energies, gaps and charges are taken on four k-points that include Γ, after a search for lower electronic states, which also tries spin in the main method, and in the others if the gap is narrow. A gap is between the last filled and the first empty level there, a defect's included. The smooth cutoff is centred at 570 eV, or 510 eV in HSE06. The cell's edges are free and its angles held. The polar phase's long axis is a, its polar and spacer layers alternate along b, and its polar axis is c. Space groups are those of the pure oxides. The starting state was tested for a plateau by relaxing its atoms further, towards 0.001 eV/Å, and then its cell if they moved, and any fall of over 0.5 meV per formula unit was kept. The reversed states and any minimum on a route weren't tested so. The cations are in one fixed quasi-random arrangement. Coordinations are Hoppe's effective ones, with their weighted bond lengths. The dopants' and vacancies' sites aren't searched again in the reversed state, so it can differ in energy. Uniform reversal is a climbing elastic band on which the rows of anions along c are held in step, as is the ions' net shift along a and b. The atoms are otherwise free. A barrier is its top over the starting state. That top wasn't tested for a second unstable direction, so a lower way may lie beside it. The polarisation is half the charge that a reversal moves along c, by Berry phases. Those phases, and the images' and the reversed state's energies, are at (¼, ¼, ¼). The steepest slope is the field along c at which the band's own path would run downhill throughout. Nothing is relaxed in a field, so it only estimates the intrinsic coercive field. Real films switch by nuclei and moving walls, at lower fields. The free path holds no atoms, and its barrier depends on the cell's size. It was searched with PET-MAD, on which its way between the saddles rests. The other methods have only the saddle that is highest in the main one.", "known_errors": ["The checks against measurements give mean differences, for r²SCAN+rVV10 unless another method is named. Our marks were set beforehand. A value's is in brackets, and changes between compositions or stresses have to be within 50% of their size, with 80% going the right way.", "The polarisation by the tetragonal route, against spontaneous ones inferred from Y-doped HfO2 films: 12% off on 3 values (mark 20%). This met our marks.", "That polarisation, against √3 times the remanent one of (111) HfO2 films with Ce, Y or Zr: 2.1 times as large on 5 values (mark 20%); the changes are 46% off; 2 of 2 go the right way. This missed our marks. A remanent value counts only the part of a film that is polar and switches.", "The steepest slope of a uniform reversal's energy against its polarisation, on the route where it's least, against the coercive fields along c of (111) HfO2 films with Ce, Y or Zr: 7.7 times as large on 5 values (mark 50%). This missed our marks. Films switch by nuclei and moving walls.", "Barriers have no measured values. Other dopants weren't checked, nor the effects of vacancies or strain.", "VASP's r²SCAN+rVV10 differs by 4% on 22 barriers (of 74 meV per formula unit on average).", "In undoped crystals, on 24 barriers (of 106 meV per formula unit on average), the differences from the RPA are 5% for r²SCAN+rVV10, 7% for r²SCAN, 5% for PBEsol, 9% for LDA and 12% for HSE06.", "The free path is searched twice, the second time harder, and the lower sound one is kept. ", "Our DFT code warns that the Berry phases' mesh is coarse, but 2×2×4 k-points changed 15 polarisations by 0.3% at most.", "Another quasi-random arrangement of the dopants changed 48 uniform barriers by 11% on average, and 37 meV per formula unit at most."], "doubts": ["Some of these results are doubtful; see the notes after them."], "starting_state": {"r²SCAN+rVV10": {"a_b_c_A": [5.274, 4.965, 5.055], "volume_per_cation_site_A3": 33.09, "by_element": {"Al": {"coordination": 4.7, "bond_A": 1.861, "bader_charge_e": 2.59}, "Hf": {"coordination": 5.9, "bond_A": 2.089, "bader_charge_e": 2.71}, "Zr": {"coordination": 6.4, "bond_A": 2.131, "bader_charge_e": 2.69}, "Ge": {"coordination": 5.2, "bond_A": 1.893, "bader_charge_e": 2.52}, "O": {"coordination": 2.9, "bond_A": 2.052, "bader_charge_e": -1.38}}, "mean_anion_shifts_from_fluorite_A": {"tetragonal_along_a": 0.406, "polar_along_c": 0.174, "antipolar_along_c": 0.311}}, "gap_eV": {"r²SCAN+rVV10": 4.14, "HSE06": 5.24}}, "uniform_reversal": {"by the tetragonal structure": {"motion": "The threefold oxygens go back through their fluorite sites, and the same layers end polar.", "no_band_to_a_reversed_state": "In r²SCAN+rVV10 the reversed state relaxed to a structure nearer to the tetragonal phase. It ended 0.38 Å rms from the pure tetragonal phase, with 5 atoms over 0.7 Å from its sites, and 14% of the way to the polar phase.", "r²SCAN+rVV10": {"tetragonal_minimum": "a distorted one, in which only 51% of the Hf and Zr that could have eight bonds keep them", "anions'_mean_travel_against_the_cations_A": 0.246, "effective_charge_of_an_anion_over_that_travel_e": -1.97, "images": {"charge_switched_uC_per_cm2": [0.0, 1.4, 6.4, 11.9, 24.3, 37.8, 45.4], "energy_meV_per_formula_unit": [0.0, 7.4, 10.3, 12.3, -6.8, -43.4, -55.9], "largest_force_left_eV_per_A": 0.05}}, "top": {"r²SCAN+rVV10": {"a_b_c_A": [5.24, 4.98, 5.062], "volume_per_cation_site_A3": 33.03, "by_element": {"Al": {"coordination": 4.7, "bond_A": 1.873, "bader_charge_e": 2.59}, "Hf": {"coordination": 5.7, "bond_A": 2.083, "bader_charge_e": 2.71}, "Zr": {"coordination": 6.4, "bond_A": 2.133, "bader_charge_e": 2.69}, "Ge": {"coordination": 5.0, "bond_A": 1.869, "bader_charge_e": 2.52}, "O": {"coordination": 2.9, "bond_A": 2.051, "bader_charge_e": -1.38}}, "mean_anion_shifts_from_fluorite_A": {"tetragonal_along_a": 0.396, "polar_along_c": 0.105, "antipolar_along_c": 0.231}}, "gap_eV": {"r²SCAN+rVV10": 4.26, "HSE06": 5.38}}}, "with the layers changing roles": {"motion": "The spacer layers turn polar as the polar ones turn into spacers. Halfway is the Pbcn structure, or the tetragonal one where the antipolar shift vanishes.", "barrier_meV_per_formula_unit": {"r²SCAN+rVV10": 27.5, "PBEsol": 21.1, "HSE06": 16.5}, "HSE06_along_the_band": {"about": "The r²SCAN+rVV10 top is image 7, where the start is 0. HSE06 was run on each inner image whose r²SCAN+rVV10 energy over the start is positive and exceeds 80% of HSE06's at that top, and its highest counts as its top. Its own path wasn't relaxed.", "energy_by_image_meV_per_formula_unit": {"3": 11.3, "4": 15.6, "5": 16.5, "6": 14.9, "7": 14.9, "8": 15.3, "9": 12.8}}, "another_way": "In r²SCAN+rVV10 this band keeps an antipolar shift halfway, as the Pbcn structure does. A second band to the same state, begun by the tetragonal structure, has a barrier of 21.7 meV per formula unit. So this route's other values aren't for the lowest way to that state.", "polarisation_uC_per_cm2": {"r²SCAN+rVV10": 35.1, "PBEsol": 35.8, "LDA": 38.1}, "steepest_slope_as_a_field_there_and_back_MV_per_cm": {"r²SCAN+rVV10": [8.1, 8.7], "PBEsol": [9.1, 11.3]}, "reversed_state's_energy_meV_per_formula_unit": {"r²SCAN+rVV10": -20.2, "PBEsol": -20.6, "LDA": -29.4}, "no_field": "In LDA the band takes another way, or is too irregular for one.", "antipolar_shift_near_halfway_A": {"r²SCAN+rVV10": 0.25, "PBEsol": 0.13, "LDA": 0.07}, "r²SCAN+rVV10": {"anions'_mean_travel_against_the_cations_A": 0.387, "effective_charge_of_an_anion_over_that_travel_e": -1.93, "images": {"charge_switched_uC_per_cm2": [0.0, 4.3, 8.1, 13.5, 20.6, 28.9, 35.3, 35.2, 38.6, 44.8, 53.3, 62.4, 70.1], "energy_meV_per_formula_unit": [0.0, 4.4, 10.5, 18.5, 23.9, 25.6, 27.4, 27.6, 25.0, 17.9, 4.1, -12.0, -20.2], "largest_force_left_eV_per_A": 0.07}}, "top": {"r²SCAN+rVV10": {"a_b_c_A": [5.372, 4.944, 5.076], "volume_per_cation_site_A3": 33.7, "by_element": {"Al": {"coordination": 5.0, "bond_A": 1.876, "bader_charge_e": 2.59}, "Hf": {"coordination": 5.5, "bond_A": 2.07, "bader_charge_e": 2.72}, "Zr": {"coordination": 5.9, "bond_A": 2.112, "bader_charge_e": 2.69}, "Ge": {"coordination": 5.3, "bond_A": 1.897, "bader_charge_e": 2.54}, "O": {"coordination": 2.8, "bond_A": 2.04, "bader_charge_e": -1.38}}, "mean_anion_shifts_from_fluorite_A": {"tetragonal_along_a": 0.435, "polar_along_c": -0.028, "antipolar_along_c": 0.286}}, "gap_eV": {"r²SCAN+rVV10": 4.33, "HSE06": 5.43}}}, "across the cation planes": {"motion": "The threefold oxygens go on through a plane of cations, by the Pbcm structure. That moves charge the opposite way to the other two routes.", "no_band_to_a_reversed_state": "In r²SCAN+rVV10 the reversed state relaxed to a structure nearer to the tetragonal phase. It ended 0.39 Å rms from the pure tetragonal phase, with 6 atoms over 0.7 Å from its sites, and 24% of the way to the polar phase."}}, "lowest_free_path_found": {"search": "PET-MAD relaxed 6 paths, towards 1 reversed state. The one that was kept, by its r²SCAN+rVV10 top, began as the route with the layers changing roles, taken as a moving front. It has 5 high summits in PET-MAD, of which r²SCAN+rVV10 refined 1. No path began from the second, lower band with the layers changing roles, which might have led to a lower one.", "barrier_meV_per_formula_unit": {"r²SCAN+rVV10": 7.5, "HSE06": 3.0}, "PET-MAD": {"deepest_well_on_the_way_under_both_polar_states_meV_per_formula_unit": 13}, "r²SCAN+rVV10": {"barrier_eV_per_cell": 0.24, "barrier_over_the_lowest_uniform_one": 0.35, "rows_of_oxygen_at_the_top": {"under a fifth of the way": 7, "on their way": 8, "over four fifths of the way": 1}}, "top": {"r²SCAN+rVV10": {"a_b_c_A": [5.28, 4.964, 5.079], "volume_per_cation_site_A3": 33.28, "by_element": {"Al": {"coordination": 4.7, "bond_A": 1.86, "bader_charge_e": 2.59}, "Hf": {"coordination": 5.7, "bond_A": 2.078, "bader_charge_e": 2.71}, "Zr": {"coordination": 6.3, "bond_A": 2.132, "bader_charge_e": 2.69}, "Ge": {"coordination": 5.1, "bond_A": 1.876, "bader_charge_e": 2.53}, "O": {"coordination": 2.9, "bond_A": 2.045, "bader_charge_e": -1.38}}, "mean_anion_shifts_from_fluorite_A": {"tetragonal_along_a": 0.388, "polar_along_c": 0.073, "antipolar_along_c": 0.246}}, "gap_eV": {"r²SCAN+rVV10": 4.29, "HSE06": 5.39}}}, "changes": {"from": "Hf0.5Zr0.5O2, stress-free", "the barrier to uniform reversal with the layers changing roles, in meV per formula unit": {"r²SCAN+rVV10": -70.8, "HSE06": -37.8, "methods_agree_on_the_sign": "yes among these, but the polar phase isn't kept in r²SCAN, and there is no value in PBEsol and LDA"}, "the barrier on the lowest free path found, in meV per formula unit": {"r²SCAN+rVV10": -49.3, "methods_agree_on_the_sign": "yes among these, but the polar phase isn't kept in r²SCAN, and there is no value in PBEsol and LDA", "note": "The two paths lead to different reversed states, by different routes, which the methods can rank differently."}}, "r²SCAN+rVV10_structure_at_the_top_with_the_layers_changing_roles": {"cell_A": [[10.744, 0.0, 0.0], [0.0, 9.888, 0.0], [0.0, 0.0, 10.151]], "fractional_positions": {"Al": "0.0469 0.9999 0.0047; 0.4959 0.4812 0.5665; 0.4580 0.7471 0.7580; 0.7470 0.4980 0.2219", "Hf": "0.0175 0.9886 0.5084; 0.9841 0.2364 0.7529; 0.0099 0.4886 0.5034; 0.9839 0.7608 0.2575; 0.2740 0.2574 0.5175; 0.2659 0.7426 0.5139; 0.4763 0.2574 0.7833; 0.5391 0.5206 0.0013; 0.4670 0.7667 0.2594; 0.7304 0.9820 0.7664; 0.7839 0.2438 0.9989; 0.7666 0.2252 0.5081; 0.7854 0.7611 0.0100", "Zr": "0.9813 0.2334 0.2493; 0.0227 0.4873 0.0215; 0.9794 0.7480 0.7593; 0.2333 0.0013 0.2718; 0.2412 0.0093 0.7695; 0.2770 0.2734 0.0478; 0.2214 0.5032 0.7621; 0.2696 0.7471 0.0053; 0.5076 0.0141 0.0066; 0.5027 0.9843 0.5385; 0.7109 0.9996 0.2599; 0.7327 0.5012 0.7420; 0.7577 0.7321 0.5001", "Ge": "0.2227 0.5060 0.2697; 0.4869 0.2772 0.2853", "O": "0.1794 0.1107 0.1090; 0.0888 0.1152 0.3645; 0.1623 0.1190 0.6100; 0.0824 0.1072 0.8583; 0.1081 0.3676 0.1668; 0.1822 0.3996 0.4142; 0.0897 0.3740 0.6500; 0.1708 0.3789 0.9127; 0.1843 0.6001 0.1183; 0.0720 0.5983 0.3450; 0.1436 0.6230 0.6120; 0.0849 0.6191 0.8729; 0.0803 0.8908 0.1519; 0.1453 0.8615 0.3987; 0.0879 0.8824 0.6599; 0.1683 0.8892 0.9151; 0.4411 0.1730 0.1379; 0.3404 0.1479 0.3684; 0.4034 0.1272 0.6406; 0.3445 0.1335 0.8975; 0.3448 0.3930 0.1995; 0.4478 0.3708 0.4354; 0.3471 0.3814 0.6625; 0.4172 0.3823 0.9273; 0.4320 0.6516 0.0977; 0.3250 0.6348 0.3454; 0.4117 0.6331 0.6011; 0.3299 0.6455 0.8418; 0.3358 0.8744 0.1572; 0.3862 0.8837 0.4054; 0.3391 0.8669 0.6564; 0.4172 0.8684 0.9007; 0.6778 0.1180 0.1052; 0.5940 0.1533 0.3745; 0.6639 0.0857 0.6050; 0.5903 0.1207 0.8582; 0.6040 0.3973 0.2195; 0.5876 0.3635 0.6635; 0.6727 0.3898 0.9158; 0.6812 0.6155 0.1080; 0.6467 0.5800 0.5696; 0.5702 0.6206 0.8357; 0.5699 0.8953 0.1583; 0.6260 0.8499 0.3972; 0.5754 0.8571 0.6725; 0.6651 0.8885 0.9260; 0.9346 0.1276 0.0882; 0.8405 0.1126 0.3578; 0.9071 0.1210 0.6029; 0.8307 0.1350 0.8424; 0.8538 0.3809 0.1453; 0.9050 0.3510 0.4054; 0.8317 0.3535 0.6511; 0.9246 0.3653 0.8973; 0.9322 0.6458 0.0996; 0.8060 0.6113 0.3429; 0.8954 0.6116 0.6099; 0.8275 0.6382 0.8530; 0.8269 0.8661 0.1745; 0.9030 0.8522 0.4157; 0.8296 0.8527 0.6551; 0.9236 0.8790 0.9096"}}, "notes_on_the_results": {"doubts": ["The cell that is listed as the polar phase is strongly distorted, and lies 25% of the way to the monoclinic phase. The other energies count from it.", "In r²SCAN, the polar phase relaxed to a structure nearer to the Pbcn phase. It ended 0.37 Å rms from the pure Pbcn phase, with 5 atoms over 0.7 Å from its sites, and 50% of the way to the polar phase.", "In LDA the band with the layers changing roles settled on another way than in r²SCAN+rVV10, so its top (18.7 meV per formula unit) isn't counted as this route's barrier.", "In r²SCAN+rVV10 the band with the layers changing roles turns sharply at its highest image, which thus wasn't climbing when the band ended. So that barrier is only that image's height, and may be no saddle's.", "In PBEsol and LDA no saddle was found near the free path's top, so it has no value there.", "In PET-MAD the free path passes through a structure 13 meV per formula unit below both polar states. The barrier that is given counts from the start, and the climb out of that structure is larger.", "On the free path HSE06 has only a point at the r²SCAN+rVV10 top, and is much lower there. Its own top may lie elsewhere on that path and be higher."]}, "run_times": ["tighter r²SCAN+rVV10 relaxations of the phases in our DFT code, 12 runs (94 atoms): 55 to 166 s each on 8 vCPUs (AMD EPYC, Intel Xeon).", "one route's r²SCAN+rVV10 relaxations and elastic bands in our DFT code, with starts and steps from PET-MAD, 4 runs (94 atoms): 464 to 2,282 s each on 8 vCPUs (AMD EPYC, Intel Xeon).", "a search for paths with PET-MAD, and its r²SCAN+rVV10 saddles in our DFT code, 2 runs (94 atoms): 278 to 467 s each on 16 vCPUs (AMD EPYC).", "r²SCAN+rVV10 single points in our DFT code, with a search for lower electronic states and Bader charges (94 atoms): 1,141 s on 8 vCPUs (AMD EPYC).", "the phases, bands and saddle relaxed again in r²SCAN, in our DFT code, with steps from PET-MAD (94 atoms): 383 s on 8 vCPUs (Intel Xeon).", "tighter r²SCAN relaxations of the phases in our DFT code (94 atoms): 146 s on 8 vCPUs (AMD EPYC).", "r²SCAN single points in our DFT code, with a search for lower electronic states (94 atoms): 290 s on 8 vCPUs (Intel Xeon).", "the phases, bands and saddle relaxed again in PBEsol, in our DFT code, with steps from PET-MAD (94 atoms): 1,972 s on 8 vCPUs (AMD EPYC).", "tighter PBEsol relaxations of the phases in our DFT code (94 atoms): 298 s on 8 vCPUs (Intel Xeon).", "PBEsol single points in our DFT code, with a search for lower electronic states (94 atoms): 148 s on 8 vCPUs (AMD EPYC).", "the phases, bands and saddle relaxed again in LDA, in our DFT code, with steps from PET-MAD (94 atoms): 2,568 s on 8 vCPUs (Intel Xeon).", "tighter LDA relaxations of the phases in our DFT code (94 atoms): 156 s on 8 vCPUs (AMD EPYC).", "LDA single points in our DFT code, with a search for lower electronic states (94 atoms): 96 s on 8 vCPUs (AMD EPYC 9755).", "HSE06 single points in our DFT code, with a search for lower electronic states, 2 runs (94 atoms): 56 to 62 s each on one H100.", "r²SCAN+rVV10 single points in our DFT code, with a search for lower electronic states and Berry phases (94 atoms): 2,779 s on 8 vCPUs (Intel Xeon).", "PBEsol single points in our DFT code, with a search for lower electronic states and Berry phases (94 atoms): 199 s on 8 vCPUs (AMD EPYC).", "LDA single points in our DFT code, with a search for lower electronic states and Berry phases (94 atoms): 146 s on 8 vCPUs (AMD EPYC 9755).", "r²SCAN+rVV10 single points in our DFT code, with a search for lower electronic states, 3 runs (94 atoms): 181 to 289 s each on 8 vCPUs (AMD EPYC, Intel Xeon)."]}